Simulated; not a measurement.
{"formula": "SnO2", "space_group": "P4_2/mnm", "property": "point defect", "of": {"defect": "P on O's site"}, "method": {"name": "DD-RSH-CAM supercell at one k-point, with the atoms relaxed from where r²SCAN left them after a search in PBEsol, and corrected for its size, with r²SCAN's changes of energy in a larger supercell of 144 atoms", "program": "VASP 6.6.1, with our DFT code for the band gap and the permittivities, and pydefect 0.10.1 for the correction", "known_error": "This sort of defect wasn't checked systematically, but donors' levels deeper than 0.1 eV were 0.4 eV from measured ones on average, and anion vacancies' 0.2 eV; those tests had no larger supercell and no relaxation in the hybrid. This method failed a later check on impurities of many sorts, though it would have passed without the cases in Ge. It missed 6 of 24 measured levels, and we allowed at most a fifth. With each missed one put at a band edge, it was off by 19% of the gap on average, and a guess of mid-gap by 28%. That leaves out 82 more, which it hadn't settled or hadn't been run for. Of the 17 in hosts other than Ge it missed 3, and was off by 14%, against that guess's 25%."}, "notes": ["Charges from +3 to −1 were calculated, in a supercell of 72 atoms whose images lie 9.5 Å apart. There, at one mean-value k-point, away from Γ, VASP relaxed 22 defect structures with PBEsol, and then, with r²SCAN, the best at each charge that the defect held. A relaxation stops, often at its first step in the second functional, once it is predicted to gain under 4 meV more in the first or 8 meV in the second, and that gain is counted. One that runs out of steps may have up to 50 meV left. The size correction (after Kumagai and Oba) uses a static permittivity of 9.6 to 11.9 by axis.", "The remaining notes are on the crystal's structure and ground state.", "The gap of an oxide of Zn, Cd, In or tetravalent Sn in r²SCAN is often half the real one."], "caution": "Some of these results are doubtful; see the notes after them.", "values": {"host_band_gap_eV": 4.15, "stable_charges": [3, 1, 0, -1], "further_charges_may_be_stable": true, "transition_levels": [{"charges": "+3/+1", "above_valence_band_eV": 3.34, "below_conduction_band_eV": 0.81}, {"charges": "+1/0", "above_valence_band_eV": 3.73, "below_conduction_band_eV": 0.41}, {"charges": "0/-1", "above_valence_band_eV": 4.03, "below_conduction_band_eV": 0.11}]}, "structure": {"cell": {"a": 4.76, "c": 3.201}, "sites": [["Sn", "2a", 0, 0, 0], ["O", "4f", 0.3059, 0.3059, 0]], "relaxed_in": "r²SCAN", "starting_structure": "a measured one from the Crystallography Open Database"}, "ground_state": {"method": "r²SCAN", "program": "our DFT code", "energy_above_hull_meV_per_atom": 0, "magnetic_order": "none"}, "notes_on_the_results": {"notes": ["VASP then relaxed the perfect cell and five of the defect's structures in DD-RSH-CAM, on the same lattice. The perfect cell's atoms moved by up to 0.01 Å, which gained 0.01 eV, and the defect's structures were given the same moves beforehand. The valence-band top is the perfect cell's highest level, moved by r²SCAN's step from its k-point to the true top. The gap of 4.15 eV is DD-RSH-CAM's by our DFT code on r²SCAN's structure, plus the 0.01 eV by which relaxing widened it at the cell's k-point. These values leave out spin–orbit coupling, which hardly changes the ground state's gap. DD-RSH-CAM's share of exact exchange falls from 100% at short range to 24% at long range, which is the inverse of the crystal's electronic permittivity, and is half way between at 0.3 Å.", "With r²SCAN, VASP also relaxed the states that are stable or nearly so in a larger supercell, of 144 atoms whose images lie 13.5 Å apart, and corrected them likewise. That changed their energies by −0.11 eV at +3, −0.06 eV at +2, −0.06 eV at +1, −0.07 eV at 0 and +0.01 eV at −1. DD-RSH-CAM wasn't run in that cell, and its energies at those charges are given the same changes.", "As the Fermi level rises through the gap, the defect's charge goes from +3 to +1, then 0, then −1. (+3/+1) lies 3.34 eV above the valence-band top and 0.81 eV below the conduction-band bottom. It takes more than one electron at once (negative U), and there the charge +2 lies 0.59 eV higher by a hydrogen-like estimate. (+1/0) lies 3.73 eV above the valence-band top and 0.41 eV below the conduction-band bottom. (0/−1) lies 4.03 eV above the valence-band top and 0.11 eV below the conduction-band bottom.", "Counting from the valence-band top, the study from r²SCAN's energies, in HSE06's gap of 2.8 eV, has (+3/+1) at 2.18 eV; (+1/0) at 2.69 eV. That puts (+3/+1) 0.66 eV and (+1/0) 0.15 eV below HSE06's conduction-band bottom.", "At a charge of −1, it has 3 Sn at 2.33 Å and 2 O at 2.78 Å, where O had 3 Sn at 2.06 Å and 2 O at 2.92 Å, and lies 0.7 Å off the site. At a charge of 0, with one unpaired electron and 69% of the atoms' spin on one P, it has 3 Sn at 2.32 to 2.34 Å and 1 O at 2.83 Å, where O had 3 Sn at 2.06 Å and 1 O at 2.60 Å. At a charge of +1, it has 1 O at 1.67 Å, where O had 3 Sn at 2.06 Å (of which 3 Sn are now 2.36 to 2.46 Å away), and lies 0.9 Å off the site, and one O atom has moved 0.9 Å towards the defect's site. At a charge of +3, it has 2 O at 1.60 Å, where O had 3 Sn at 2.06 Å (of which 3 Sn are now 2.39 to 3.50 Å away), and lies 1.6 Å off the site.", "The defect's own relaxation in DD-RSH-CAM gained 0.10 eV at +3, 0.15 eV at +2, 0.13 eV at +1, 0.08 eV at 0 and 0.04 eV at −1.", "No charge more positive than +3 was calculated, though it may reach one, so a level may be missing. Only the nearest neighbours are listed, so longer bonds may be left out.", "The level (0/−1) lies so near the conduction-band bottom that the charge −1 may not be stable. In our tests on nine oxides of Zn, Cd or main-group metals, DD-RSH-CAM's gap was always wider than the measured one, by 0.7 eV on average. So this gap may be too wide, and levels may lie nearer one edge or both than is given.", "The functionals r²SCAN, HSE06 and DD-RSH-CAM agree that this defect can turn positive (a donor level), but not on whether it can also turn negative (an acceptor level): in r²SCAN and HSE06 it is stable at a charge of +3, +1 and 0; in DD-RSH-CAM at +3, +1, 0 and −1. A level counts here however deep it is, and needn't dope the crystal. Further charges may be stable in each. Of the levels that can be compared, (+1/0) differs most: r²SCAN, HSE06 and DD-RSH-CAM put it 95%, 99% and 90% of the way up their gaps, and differ by 9% of the gap. In HSE06 it is taken as shallow, with a hydrogen-like model's depth. These results aren't independent: each hybrid starts from r²SCAN's structures and spins and tries no other charge, and r²SCAN takes HSE06's band edges."]}, "run_times": {"this_property": ["Our DFT code, r²SCAN DFPT permittivity and Born charges with their ground state (6 atoms, 192 k-points, further k-points of its own for the field's response): 23 s on 4 vCPUs (Intel Xeon 6975P-C).", "Our DFT code, RPA@r²SCAN dielectric matrix at one q-point with its ground state (6 atoms, 8 k-points, 651 empty bands, 150 eV screening cutoff): 4 s on 4 vCPUs (AMD EPYC).", "Our DFT code, DD-RSH-CAM single point (6 atoms, 175 k-points): 8 s on 16 vCPUs (AMD EPYC).", "Our DFT code, r²SCAN single point (6 atoms, 175 k-points): 2 s on 4 vCPUs (AMD EPYC).", "Our DFT code, HSE06 single point (6 atoms, 175 k-points): 9 s on 16 vCPUs (AMD EPYC).", "Our DFT code, r²SCAN single point with band energies (6 atoms, 250 k-points, bands at 4 k-points): 5 s on 4 vCPUs (AMD EPYC).", "Our DFT code, r²SCAN DFPT Γ-point phonons, permittivity and Born charges with their ground state (6 atoms, 192 k-points, further k-points of its own for the field's response): 4 s on one H100 GPU.", "pydefect, finite-size charge corrections, 30 runs: 2 to 3 s each on 4 vCPUs (AMD EPYC), summing to 73 s.", "Its runs, timed or not, include those on the perfect crystal, and the semilocal search for the defect's structures."]}}